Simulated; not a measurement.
{"step": "SiCH3* + H* → CH4* + Si*", "covered_by": "O*, 18 in the cell, or 14.5 a nm²", "face": "tetragonal MoSi₂(112)", "about": "Part of a network of reactions for the thermal atomic layer deposition of MoSi2 on itself. The slab was cut from the crystal at rev-vdW-DF2's lattice (a = 3.215, c = 7.867 Å), and is 8.3 Å thick, with its lowest 57% of atoms held and Si outermost. In rev-vdW-DF2 it had the lowest surface energy of 19 endings of 9 low-index faces that aren't polar, each in its smallest cell, at chemical potentials midway between those of the film's equilibria with its two neighbouring solids. In rev-vdW-DF2's tests of this slab with Cl, CO and an adatom, a finer k-mesh than the energies' moved an energy of adsorption by up to 0.02 eV (1.8%), a wider cell (where the site was the same) by 0.03 eV (2.3%), and more held layers by 0.09 eV (7.4%), where the percentages are of those energies' mean size. Its outer atoms shift off their symmetric places, in patterns that lie within 0.02 eV a cell of one another. The film is taken to be this form of the crystal, though it may grow in another, or be amorphous.", "method": "Plane-wave PAW DFT in our DFT code. rev-vdW-DF2 made the structures and vibrations, from starts that learned potentials proposed, and r²SCAN+rVV10, optB88-vdW and RPBE are single points on those structures. optB88-vdW is close kin to rev-vdW-DF2, so their agreement shows little. RPBE has no dispersion, so it binds large fragments too weakly, to the slab and to each other. A star marks what is adsorbed. Energies are electronic, with no zero-point energy unless they say so. PET-MAD ran with D3 dispersion. The slab is Mo24Si60, with its lowest 48 atoms held, in a cell of 1.24 nm² by 25 Å, with a dipole correction. Its k-mesh is 2×2 shifted for structures and 3×3 for energies, which are extrapolated from a Gaussian smearing of 0.2 eV. Each energy had a search for lower electronic states. rev-vdW-DF2's also tested for a magnet, and the other methods have spin only where it found one. In a bond or a structure the slab's atoms are marked (s) and the layer's (l), and z is from the slab's highest atom under the layer alone. Atoms count as bonded within 1.22 times the sum of their covalent radii plus 0.1 Å, and hollows of different stacking aren't told apart. Wavenumbers are with the slab held still, so by the reduced mass the stretch of a bond to one of its atoms is too low, by up to about half where that atom is much the lighter. The layer is held still too, so the stretch of a heavy atom's bond to one of its light atoms can be several times too low. The layer's copies are spectators, and whatever the equation names is added to them. Every structure has that same count, which stay whole on the slab but are arranged anew, and its energy is taken against the layer alone, as its own search arranged it, which needn't be the lowest way. What is added can squeeze the spectators into the rest of a small cell, which can cost more than on a wide face at this coverage. Only a metal atom that is added, bare or in a complex, may bond to spectators, and not if one of its ligands is their like. Any other bond to one counts as another species, and so as another step. Whether such a layer would form, or last at a process's temperature, isn't tested here. Each reactant and product is at its lowest found, in a cell of its own with the whole layer.", "the_layer_alone_in_rev-vdW-DF2": {"copies_by_their_bonds": {"O to 2 Si": 11, "O to 1 Mo and 2 Si": 6, "O to 1 Mo and 1 Si": 1}, "it_rebuilds_the_face": "It moves atoms of the slab by up to about 1.6 Å."}, "search": "The learned potential PET-MAD began 18 scans and 40 guesses with the bonds half made, tried tops in 112 further arrangements of the spectators, and refined the lowest. DFT tried 1 of its lowest paths, and a lower one may exist. Moves between sites, of the spectators too, are taken to be faster than the step.", "known_errors": ["Against 15 barriers of small molecules on Ru, Rh, Ir and NiAl, derived from measurements (three are those of functionals that match molecular beams, one of them RPBE), the mean absolute error was 0.41 eV (46% of the mean size) in rev-vdW-DF2, 0.50 (55%) in r²SCAN+rVV10, 0.35 (39%) in optB88-vdW and 0.16 (18%) in RPBE. On average rev-vdW-DF2 put the 7 from the gas 0.56 eV (77%) too low, the 5 splittings on the surface 0.29 eV (31%) too low and the 3 recombinations 0.28 eV (22%) too high. In rev-vdW-DF2, 29 differences between them of over 0.2 eV (0.87 on average) were 58% off, and 86% had the right sign. So rev-vdW-DF2 missed our pass mark (0.2 eV and 25%, with differences under 50% off and 85% right in sign). RPBE met it. Trends between faces are barely tested. No measured case had a halogen, a precursor or a large ligand, or was on Mo or a silicide.", "That check is of clean faces. Among spectators only two values were checked, water's binding among O on Ru and CO's barrier to burning among O on Rh (with 0.44 of a layer, against the measured 0.5), and the mean absolute error was 0.18 eV (20% of the mean size) in rev-vdW-DF2, 0.33 (37%) in r²SCAN+rVV10, 0.18 (21%) in optB88-vdW and 0.27 (30%) in RPBE. These are too few for a pass.", "A lower arrangement may exist. A fragment that is no step's reactant has seldom had such a start.", "Of 161 random states and tops on covered faces, a search twice as long from another seed found one lower by over 0.1 eV for 29 (18%), by 1.12 eV at most, and only a higher one for 25. It found one for 1 of the 2 that had none.", "In 14 random cases with no spin in the narrower cells, VASP's r²SCAN+rVV10 gave the saddles' heights over their two ends within 0.008 eV of this program's on average (1.0% of their mean size), and 0.04 eV at worst."], "outcome": "The top is a saddle that was converged on DFT's forces, with a negative curvature along its mode. DFT relaxations from its two sides gave the structures before and after it. Those could stop at 0.05 eV/Å, so either may be a shelf and no true minimum.", "top_above_the_reactants_eV": {"covered": {"rev-vdW-DF2": 1.86, "r²SCAN+rVV10": 1.74, "optB88-vdW": 2.08, "RPBE": 1.74, "range": "0.34 eV, 18% of their mean size (0.34 eV without RPBE)"}, "clean": {"rev-vdW-DF2": 2.17, "r²SCAN+rVV10": 2.44, "optB88-vdW": 2.24, "RPBE": 2.14}}, "top_above_the_products_eV": {"covered": {"rev-vdW-DF2": 1.73, "r²SCAN+rVV10": 1.61, "optB88-vdW": 1.87, "RPBE": 2.06, "range": "0.45 eV, 25% of their mean size (0.26 eV without RPBE)"}, "clean": {"rev-vdW-DF2": 1.81, "r²SCAN+rVV10": 1.85, "optB88-vdW": 1.9, "RPBE": 1.92}}, "reaction_energy_eV": {"covered": {"rev-vdW-DF2": 0.12, "r²SCAN+rVV10": 0.13, "optB88-vdW": 0.21, "RPBE": -0.32, "range": "0.53 eV, 272% of their mean size (0.09 eV without RPBE)", "signs": "differ, but only by RPBE's"}, "clean": {"rev-vdW-DF2": 0.36, "r²SCAN+rVV10": 0.6, "optB88-vdW": 0.34, "RPBE": 0.22}}, "rise_of_the_top_from_the_clean_face_eV": {"r²SCAN+rVV10": 0.59, "optB88-vdW": 0.93, "RPBE": 1.54, "signs": "agree"}, "rates": {"about": "By transition-state theory, at kT/h over the highest in free energy of the top and the two sides, with no tunnelling, diffusion or count of equivalent paths. Where two fragments meet, a constant is per site, and is to be multiplied by both coverages. The adsorbate's atoms vibrate harmonically on a rigid slab, with imaginary modes and those under 50 cm⁻¹ raised to that, which understates the entropy of what is loosely bound. They leave out the layer's own vibrations and the entropy of its arrangements.", "°C": [200, 300, 400], "forward": {"rev-vdW-DF2_zero_point_change_to_the_top_eV": -0.12, "rev-vdW-DF2_prefactor_over_the_top_at_300_°C_per_s": "1.6e+13", "log10_rate_constant_per_s": {"rev-vdW-DF2": [-5.4, -2.1, 0.3], "r²SCAN+rVV10": [-4.2, -1.1, 1.1], "optB88-vdW": [-7.8, -4.0, -1.4], "RPBE": [-4.1, -1.0, 1.2], "range": [3.7, 3.0, 2.6], "range_without_RPBE": [3.6, 2.9, 2.5]}}, "backward": {"rev-vdW-DF2_zero_point_change_to_the_top_eV": -0.14, "rev-vdW-DF2_prefactor_over_the_top_at_300_°C_per_s": "4.6e+10", "log10_rate_constant_per_s": {"rev-vdW-DF2": [-6.3, -3.4, -1.3], "r²SCAN+rVV10": [-5.0, -2.3, -0.4], "optB88-vdW": [-7.7, -4.6, -2.3], "RPBE": [-9.8, -6.2, -3.7], "range": [4.8, 3.9, 3.3], "range_without_RPBE": [2.7, 2.3, 1.9]}}}, "in_rev-vdW-DF2": {"apart": {"SiCH3*": "Si to 2 Mo and 3 Si", "H*": "H to 1 Mo and 1 Si", "CH4*": "it lies clear of the slab", "Si*": "Si to 3 Mo and 3 Si"}, "along_the_path": {"before": {"eV_against_the_top_on_the_structures_mesh": -2.09, "parting_C1–Si5_Å": 1.93, "forming_C1–H6_Å": 2.57, "bonded": "Si to 2 Mo and 3 Si; H to 1 Si"}, "top": {"eV_against_the_top_on_the_structures_mesh": 0.0, "parting_C1–Si5_Å": 2.25, "forming_C1–H6_Å": 1.35, "bonded": "Si to 2 Mo and 3 Si; H to 1 Si"}, "after": {"eV_against_the_top_on_the_structures_mesh": -1.74, "parting_C1–Si5_Å": 4.15, "forming_C1–H6_Å": 1.1, "bonded": "Si to 3 Mo and 3 Si"}}, "at_the_top": {"bonds_to_the_slab_Å": {"Si5–Si(s)": [2.34, 2.52, 2.6], "Si5–Mo(s)": [2.57, 2.58], "H6–Si(s)": [1.76]}, "own_bonds_Å": {"C1–H2": 1.1, "C1–H3": 1.09, "C1–H4": 1.11, "C1–Si5": 2.25, "C1–H6": 1.35}, "bader_charge_e": 0.16, "bader_charges_e": {"C1": -0.46, "H2": 0.07, "H3": 0.07, "H4": 0.07, "Si5": 0.35, "H6": 0.06}, "work_function_eV": {"the_layer_alone": 6.2, "with_it": 5.2}, "wavenumbers_cm-1": "1177i 131 171 214 257 314 335 443 498 667 1013 1125 1305 1370 1510 2895 2974 3077", "to_the_nearest_spectators_Å": ["H2–O(l) 2.33", "H2–O(l) 2.89", "Si5–O(l) 3.06"], "structure_Å": "C1 0.00 0.00 1.43; H2 0.70 -0.84 1.32; H3 -1.00 -0.37 1.68; H4 0.41 0.54 2.30; Si5 -0.03 0.23 -0.81; H6 -0.09 1.27 0.99; Si(s) -1.00 -0.68 -2.95; Mo(s) -1.75 1.58 -2.17; Mo(s) 1.35 -1.45 -2.20; Si(s) 2.12 0.87 -1.46; Si(s) -0.17 2.71 -0.04; O(l) 1.53 -2.93 0.71; O(l) 3.55 -1.16 0.90; O(l) -1.23 -2.36 0.31"}}, "doubts": ["Some of these results are doubtful; see the notes after them."], "notes_on_the_results": {"doubts": ["SiCH3*, with the layer, moves an atom of the slab by about 1.74 Å, so it doesn't simply lie on the face as that was cut.", "SiCH3* on the clean face moves distant atoms of the slab by up to 0.42 Å, so its energy may include a change of the face itself.", "H*, with the layer, moves an atom of the slab by about 2.07 Å, so it doesn't simply lie on the face as that was cut.", "CH4*, with the layer, moves an atom of the slab by about 1.64 Å, so it doesn't simply lie on the face as that was cut.", "Si*, with the layer, moves an atom of the slab by about 1.88 Å, so it doesn't simply lie on the face as that was cut.", "The top, with the layer, moves an atom of the slab by about 1.76 Å, so it doesn't simply lie on the face as that was cut.", "The clean face's top moves distant atoms of the slab by up to 0.41 Å, so its energy may include a change of the face itself."]}, "run_times": ["a search for a fragment's layers with the learned potential PET-MAD (105 atoms): 2,355 s on 16 vCPUs (AMD EPYC).", "anneals by molecular dynamics, and relaxations with a learned potential, and not DFT (102 atoms): 101 s on one shared H100.", "relaxations with a learned potential, and not DFT (102 atoms): 1 s on one shared H100.", "rev-vdW-DF2 relaxation of a slab in our DFT code, 4 runs (102 atoms): 59 to 260 s each on 16 vCPUs (AMD EPYC, Intel Xeon).", "rev-vdW-DF2 single point on a slab in our DFT code, with a search for lower electronic states, 3 runs (102 to 108 atoms): 22 to 409 s each on 16 vCPUs (AMD EPYC, Intel Xeon).", "a search for a fragment's poses with the learned potential PET-MAD (89 atoms): 188 s on 16 vCPUs (AMD EPYC).", "a search for a step's saddles with the learned potential PET-MAD, 2 runs (90 to 108 atoms): 902 to 1,680 s each on 16 vCPUs (Intel Xeon).", "a search for a fragment's poses among spectators with the learned potential PET-MAD (107 atoms): 621 s on 16 vCPUs (AMD EPYC).", "rev-vdW-DF2 search for a saddle and its ends in our DFT code, with the learned potential PET-MAD choosing the steps (108 atoms): 716 s on 16 vCPUs (AMD EPYC).", "r²SCAN+rVV10 single point on a slab in our DFT code, with a search for lower electronic states, 2 runs (102 to 108 atoms): 142 to 166 s each on 16 vCPUs (AMD EPYC).", "optB88-vdW single point on a slab in our DFT code, with a search for lower electronic states, 2 runs (102 to 108 atoms): 37 to 62 s each on 16 vCPUs (AMD EPYC).", "RPBE single point on a slab in our DFT code, with a search for lower electronic states, 2 runs (102 to 108 atoms): 32 to 34 s each on 16 vCPUs (AMD EPYC).", "rev-vdW-DF2 force constants of an adsorbate by finite differences in our DFT code (108 atoms): 729 s on 16 vCPUs (Intel Xeon)."]}